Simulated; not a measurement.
{"formula": "YSbS3", "space_group": "P2_1/m", "property": "point defect", "of": {"defect": "Y vacancy"}, "method": {"name": "HSE06 supercell at one k-point, with the atoms held where r²SCAN+rVV10 left them after a search in PBEsol, and corrected for its size", "program": "VASP 6.6.1, with our DFT code for the band gap and the permittivities, and pydefect 0.10.1 for the correction"}, "notes": ["Charges from +3 to −3 were calculated, in a supercell of 50 atoms whose images lie 11.0 Å apart. There, at one mean-value k-point, away from Γ, VASP relaxed 42 defect structures with PBEsol, and then, with r²SCAN+rVV10, the best at each charge that the defect held. A relaxation stops, often at its first step in the second functional, once it is predicted to gain under 4 meV more in the first or 8 meV in the second, and that gain is counted. One that runs out of steps may have up to 50 meV left. The size correction (after Kumagai and Oba) uses a static permittivity of 14 to 41 by axis.", "The remaining notes are on the crystal's structure and ground state.", "Without spin–orbit coupling, a narrow gap in r²SCAN+rVV10 of a compound of Sb, Te, Hg or Tl can be too wide as well as too narrow."], "caution": "Some of these results are doubtful; see the notes after them.", "structure": {"cell": {"a": 7.529, "b": 3.992, "c": 7.664, "beta": 94.54}, "sites": [["Y", "2e", 0.0853, 0.25, 0.241], ["Sb", "2e", 0.4096, 0.25, 0.8234], ["S", "2e", 0.1298, 0.25, 0.6258], ["S", "2e", 0.462, 0.25, 0.3345], ["S", "2e", 0.8115, 0.25, 0.9727]], "relaxed_in": "r²SCAN+rVV10", "starting_structure": "a calculated one from the Alexandria database"}, "values": {"host_band_gap_eV": 1.38, "further_charges_may_be_stable": true}, "ground_state": {"method": "r²SCAN+rVV10", "program": "our DFT code", "energy_above_hull_meV_per_atom": 32, "magnetic_order": "none"}, "notes_on_the_results": {"notes": ["VASP then ran HSE06 on six of the defect's structures and on the perfect cell, with the atoms held. Those are the states that were stable in r²SCAN or might become so, and the hybrid hasn't tested any other charge. The valence-band top is the perfect cell's highest level, moved by r²SCAN's step from its k-point to the true top, and the gap of 1.4 eV is HSE06's by our DFT code. These values leave out spin–orbit coupling, which narrows the ground state's gap by 0.02 eV.", "As the Fermi level rises through the gap, the defect's charge goes from +3 to +1, then −3. (+3/+1) lies 0.28 eV above the valence-band top and 1.11 eV below the conduction-band bottom. It takes more than one electron at once, but there the charge +2 lies 0.09 eV higher, so near that a negative U isn't shown. (+1/−3) lies 0.48 eV above the valence-band top and 0.91 eV below the conduction-band bottom. It takes more than one electron at once (negative U), and there the charge 0 lies 0.46 eV higher by a hydrogen-like estimate, −1 lies 0.00 eV higher and −2 lies 0.34 eV higher by a hydrogen-like estimate.", "Counting from the valence-band top, the study from r²SCAN+rVV10's energies, in the same gap, has (+3/+1) at 0.15 eV; (+1/−1) at 0.31 eV; (−1/−3) at 0.36 eV.", "At a charge of −3, its 7 nearest S (at first 2.73 to 2.94 Å away) move about 0.1 Å outwards. At a charge of +1, one S atom nearby moves 2.4 Å, into the empty site, and then has 2 S at 2.09 Å. At a charge of +3, one S atom nearby moves 3.3 Å, into the empty site, and then has 3 S at 2.09 to 2.13 Å.", "At a charge of −1 or above, the vacancy's holes can bond the anions around it in many ways. So further starting structures brought those anions together, or moved one towards the empty site. The most promising new structures, if any, were also relaxed in r²SCAN+rVV10, and count where it finds them clearly lower. A still lower one isn't ruled out. That near the valence-band top, and at so high a charge, (+3/+1) may not lie in the gap at all, given the error of the correction for the cell's size.", "At a charge of +3 it has in effect become S on Y's site beside a vacancy of S. No barrier to that change was calculated, so a plain vacancy may persist, with other levels. Only the nearest neighbours are listed, so longer bonds may be left out.", "The remaining notes are on the crystal's structure and ground state.", "The crystal's relaxation moved far from the starting structure.", "The crystal's strongest bonds, judged by their lengths, formed layers before its relaxation, and now form a three-dimensional network."], "on_the_method": {"known_error": "This sort of defect wasn't checked systematically, but donors' levels deeper than 0.1 eV were 0.3 eV from measured ones on average, and anion vacancies' 0.5 eV."}}, "run_times": {"this_property": ["Our DFT code, r²SCAN single point, 2 runs (10 atoms): 9 s (40 k-points) and 15 s (168 k-points) on 4 vCPUs (AMD EPYC).", "Our DFT code, r²SCAN single point with band energies (10 atoms, 40 k-points, bands at 93 k-points): 6 s on 16 vCPUs (AMD EPYC).", "Our DFT code, r²SCAN single point with band energies (10 atoms, 40 k-points, bands at 11 k-points): 7 s on 4 vCPUs (AMD EPYC).", "Our DFT code, HSE06 single point with band energies (10 atoms, 72 k-points, bands at 1 k-point): 77 s on 16 vCPUs (Intel Xeon).", "Our DFT code, r²SCAN single point with band energies (10 atoms, 96 k-points, bands at 4 k-points): 10 s on 4 vCPUs (Intel Xeon).", "Our DFT code, r²SCAN DFPT Γ-point phonons, permittivity and Born charges with their ground state (10 atoms, 90 k-points, further k-points of its own for the field's response): 66 s on 16 vCPUs (Intel Xeon).", "pydefect, finite-size charge corrections, 53 runs: 2 to 3 s each on 4 vCPUs, summing to 2.1 min.", "Its runs, timed or not, include those on the perfect crystal, and the semilocal search for the defect's structures."]}}